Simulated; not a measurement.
{"formula": "Co2In2O7", "space_group": "I4_1/amd", "property": "a calculation that gave no result", "of": {"calculation": "magnetocrystalline anisotropy", "settings": {"functional": "r2SCAN", "self-consistent": false}}, "method": {"name": "magnetocrystalline anisotropy, for the crystal as relaxed in r²SCAN+U (U = 2.3 eV on Co)", "program": "dft"}, "notes": ["The remaining notes are on the crystal's structure and ground state.", "In our tests on oxides, the gap in r²SCAN with a U missed measured ones by 0.5 eV on average, and was about as often too wide as too narrow.", "r²SCAN+U can choose the wrong magnetic order, or give one to a crystal that really has none.", "With a U, an order of the d orbitals can distort a crystal far more than it really does."], "structure": {"origin_choice": 2, "cell": {"a": 6.836, "c": 9.549}, "sites": [["Co", "8c", 0, 0, 0], ["In", "8d", 0, 0, 0.5], ["O", "4b", 0, 0.25, 0.375], ["O", "8e", 0, 0.25, 0.0822], ["O", "16g", 0.2034, 0.4534, 0.875]], "relaxed_in": "r²SCAN+U (U = 2.3 eV on Co)", "starting_structure": "a calculated one from the Materials Project"}, "ground_state": {"method": "r²SCAN+U", "program": "dft", "energy_above_hull_meV_per_atom": 73, "magnetic_order": "antiferromagnetic"}, "notes_on_the_results": {"notes": ["The anisotropy is not settled, since the spins' response to spin–orbit coupling comes out unstable. An unstable response may be the method's fault, or the calculated collinear order may be no minimum.", "The remaining notes are on the crystal's structure and ground state.", "The crystal's relaxation began in space group Fd-3m with 22 atoms in the primitive cell, and didn't keep that symmetry."]}, "run_times": {"this_calculation": ["r²SCAN single point with force-theorem magnetic anisotropy, stopped by an error, 3 runs (44 atoms, 32 k-points, spin-polarised): 2.5 to 3.7 min each on 16 vCPUs (AMD EPYC), summing to 9.4 min."]}}